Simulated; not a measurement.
{"material": "amorphous La₅₄Y₂₄Al₂₂ oxynitride with 39% N", "nominal_atomic_percent": {"Al": 9.76, "La": 23.94, "N": 21.71, "O": 33.95, "Y": 10.64}, "how_its_cells_were_made": "The learned potential PET-MAD-S 1.6 cooled 6 melts of about 97 atoms (starting temperature 3600 to 4300 K) at 80 to 96 K/ps, with its pressure corrected to DFT's, to 45% of their starting temperature, and then to 300 K in a few ps. VASP, in r²SCAN+rVV10 without spin, then relaxed each glass's atoms and volume at 0 K. Springs kept the hot anions from pairing. So fast a quench leaves more disorder than a real glass has, and the composition may really crystallise or unmix.", "cell": "Number 3 of 6. One cell's values scatter about the glass's.", "atoms_in_the_cell": {"Al": 9, "La": 24, "N": 21, "O": 33, "Y": 10}, "structure": {"method": "A learned potential's quench, last relaxed in r²SCAN+rVV10 by our DFT code.", "cubic_cell_side_angstrom": 11.77, "positions_angstrom": {"Al": [[3.67, 1.2, 0.12], [0.56, 0.95, 0.19], [11.18, 6.07, 7.45], [1.77, 3.55, 11.13], [11.31, 11.18, 7.18], [9.88, 11.73, 2.08], [2.45, 6.99, 7.85], [0.13, 8.78, 8.88], [3.48, 4.83, 0.61]], "La": [[5.38, 7.34, 10.89], [2.5, 10.43, 6.46], [5.01, 0.55, 8.41], [0.73, 10.2, 3.19], [4.22, 9.95, 2.44], [5.89, 3.45, 10.62], [1.59, 3.61, 2.8], [2.64, 6.53, 4.65], [10.03, 8.93, 5.31], [8.28, 9.79, 8.41], [1.84, 2.98, 6.51], [4.46, 1.15, 4.42], [8.02, 9.31, 2.16], [5.36, 8.1, 7.34], [2.82, 9.69, 10.18], [7.52, 6.5, 5.17], [7.7, 5.75, 1.08], [10.58, 1.06, 4.96], [8.64, 1.04, 10.6], [10.77, 3.11, 8.53], [7.62, 2.08, 7.22], [10.92, 10.07, 11.51], [10.07, 3.43, 0.69], [6.55, 0.85, 1.48]], "N": [[8.42, 3.08, 9.23], [6.35, 10.76, 3.1], [7.41, 8.82, 6.06], [1.86, 5.4, 11.59], [11.01, 0.89, 10.56], [9.76, 10.6, 3.59], [9.1, 2.93, 5.48], [9.52, 10.97, 6.66], [8.85, 11.02, 0.65], [0.61, 5.65, 3.55], [10.17, 5.73, 0.32], [10.39, 5.41, 8.94], [6.0, 0.55, 6.14], [6.61, 5.83, 7.24], [11.71, 1.24, 7.14], [3.4, 3.06, 0.16], [3.47, 3.39, 4.64], [0.65, 7.27, 8.03], [2.2, 0.29, 11.16], [0.79, 10.42, 8.41], [11.7, 11.72, 1.61]], "O": [[0.12, 4.56, 6.77], [7.44, 0.15, 8.9], [5.19, 5.2, 0.57], [5.42, 2.99, 8.24], [6.03, 2.41, 3.18], [3.01, 8.09, 6.47], [2.96, 5.43, 7.12], [6.51, 8.49, 9.26], [0.62, 2.74, 0.56], [10.02, 6.46, 6.1], [4.08, 10.2, 8.28], [9.78, 4.44, 2.79], [5.29, 1.11, 11.01], [9.06, 7.5, 3.36], [0.84, 8.45, 10.59], [1.27, 3.08, 9.51], [3.2, 5.47, 2.28], [7.08, 5.07, 3.25], [6.73, 7.81, 0.96], [0.25, 10.39, 5.6], [4.98, 5.98, 4.85], [9.24, 1.55, 2.5], [2.9, 11.05, 4.14], [0.05, 8.44, 1.59], [0.38, 2.78, 4.53], [2.89, 0.96, 7.38], [10.22, 8.94, 9.43], [2.53, 8.36, 3.12], [7.63, 2.94, 0.5], [3.59, 7.48, 9.13], [3.59, 8.65, 0.4], [4.21, 0.45, 1.67], [7.01, 5.63, 10.59]], "Y": [[11.67, 6.3, 10.5], [10.74, 6.56, 2.32], [7.41, 10.88, 5.16], [10.79, 4.57, 4.9], [4.88, 4.57, 6.73], [2.0, 7.35, 1.23], [1.21, 0.82, 9.11], [8.19, 5.41, 8.85], [5.0, 4.5, 3.21], [8.13, 3.13, 3.51]]}}, "density": {"method": "The volume that VASP's r²SCAN+rVV10 gave after the learned potential's quench.", "known_error": "It was 4% from the measured density (root mean square) in 45 oxide glasses and dense films.", "g_per_cm3": 5.38}, "thermal_conductivity": {"method": "Calculated by the harmonic theory of Allen and Feldman, in r²SCAN+rVV10 without spin, by our plane-wave PAW DFT code. That relaxed the cell's atoms again at its volume, to 0.003 eV/Å, and found its force constants by perturbation theory, at 500 eV and Γ. They were interpolated to 4×4×4 wavevectors, with the long-ranged forces of the Born charges. A mode's diffusivity sums its couplings to the others by the heat flux, and we gave that sum's delta function a Gaussian's standard deviation of 0.95 meV, which is four spacings of the lower half of the modes. The modes have Bose–Einstein statistics, and the structure is frozen at every temperature. Anharmonicity, the long free paths of sound waves, any electrons' heat and a film's interfaces are left out.", "known_error": "It usually reads low, and it failed its check on films. For about 55 bulk oxide glasses at room temperature, it gave a median 0.8 of the measured value, and 0.65 to 1.1 for eight in ten. About a quarter of those were measured as diffusivities, which we multiplied by our own heat capacities. For 19 oxide and nitride films the median was 0.8 too, but that range was 0.5 to 1.6, and it predicted the changes between one laboratory's films no better than assuming none. In–Zn and In–Ga–Zn oxides read 0.45 to 0.75, and no oxide of Hf or Zr could be checked. Other temperatures are nearly unchecked, and the cold values can be much lower still, as Si₃N₄'s was at 100 K.", "at_300_k_w_per_m_k": 0.705, "along_x_y_and_z_at_300_k_w_per_m_k": [0.735, 0.68, 0.7], "by_temperature_w_per_m_k": {"100 K": 0.394, "150 K": 0.521, "200 K": 0.608, "250 K": 0.666, "300 K": 0.705, "400 K": 0.751, "500 K": 0.776, "600 K": 0.79}}, "dielectric_response": {"method": "Perturbation theory in r²SCAN+rVV10 by our DFT code, on a shifted 2×2×2 mesh, with the ions' part from the harmonic modes at Γ. One soft mode can dominate that part in a cell.", "known_error": "These weren't themselves checked against measurements. In 356 oxide cells both constants were a median 2% above those of a method in VASP, whose static constant erred by about 25% against measured oxides. That one was 1.6 to 1.8 times too high for five of nine films with much La or Zr, and only 0.4 to 0.6 of the four highest measured constants, those of Nb₂O₅, SrTa₂O₆, LaLuO₃ and a bismuth borate.", "electronic_dielectric_constant": 4.97, "static_dielectric_constant": 23.1, "mean_born_charges_e": {"Al": 2.46, "La": 3.94, "N": -3.09, "O": -2.62, "Y": 3.46}}, "run_times": ["r²SCAN+rVV10 relaxation, perturbation theory with a field and Allen–Feldman sums in our DFT code (97 atoms): 753 s on 16 vCPUs (AMD EPYC)."]}